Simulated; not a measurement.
{"material": "amorphous Si₀.₉Dy₀.₁O₁.₉₅ on monolayer WS₂", "family": "amorphous insulators on monolayer channels", "design": {"channel": "WS2", "host": "Si", "guest": "Dy", "share": 0.1, "nitrogen": 0}, "what": "one cell of amorphous Si₀.₉Dy₀.₁O₁.₉₅", "formula": "Dy4O76Si35", "method": "Quenched from the melt with the learned potential PET-MAD, which also gave the vibrations, and relaxed with its cell in r²SCAN (our DFT code). The gap with vibrations is from one snapshot, so its difference from the gap at rest is noisy. A gap is at Γ. It passes over one filled level for every 20 anions, and up to as many empty ones that are spread over fewer than ten atoms. The optical permittivity is from r²SCAN in VASP.", "check_against_measurements": {"summary": "This method failed its check, against 20 barriers for holes by photoemission on MoS₂ and WS₂ of one or more layers. A change of insulator was 1.31 eV off (root mean square), where 0.5 was allowed and predicting no change gives 1.28. The values were 1.0 eV off, and the worst, one each of TiO₂ and ZnO, 2.5 eV. Three changes of channel on silica were 0.95 eV off, against 0.57. Six conduction edges by internal photoemission were from 0.4 eV too low to 1.4 eV too high. These figures are from before hydrogen was tethered to the anions in the melt. The channel's gap, which the barrier for electrons subtracts, is unchecked, as are the density, the permittivity and the bonds.", "properties": {}}, "known_limit": "Where our DFT code holds a lanthanide's 4f shell in the core, it uses pslibrary's PAW files with an added f projector. That projector was set by agreement with VASP, so a repeat in VASP isn't wholly independent.", "caveats": ["The learned potential treated Dy as Y. DFT has Dy with its 4f shell in the core, so the edges leave out any 4f levels.", "By our own rule, a cell is partly crystallised if its cations' strongest Bragg peak is over half a perfect crystal's. Glassy ones have 0.15 to 0.4 of it, and some lie between.", "The hybrid's gaps of these glasses can miss those of real films by about 2 eV either way. Silica's is 9.9 eV against a measured 8.9 (Afanas'ev and Stesmans, 2000)."], "quench_ps": 13.8, "partly_crystallised": false, "density_g_cm3": 2.833, "optical_permittivity_zz": 2.287, "gap_ev": {"r2scan": 5.461, "hse06": 6.558, "dielectric_dependent_pbe0": 9.219, "dielectric_dependent_pbe0_with_vibrations": 8.936}, "cations": {"Dy": {"anions_around": 6.25, "median_bond_angstrom": 2.324}, "Si": {"anions_around": 4.029, "median_bond_angstrom": 1.625}}, "largest_force_left_ev_angstrom": 0.029, "structure_from_learned_potential": {"lattice_angstrom": [[11.898, 0.0, 0.0], [0.0, 11.898, 0.0], [0.0, 0.0, 11.898]], "sites_fractional": [["Si", 0.6765, 0.3066, 0.373], ["Si", 0.9635, 0.2372, 0.0917], ["Si", 0.0407, 0.2192, 0.8551], ["Dy", 0.3518, 0.8591, 0.6348], ["Si", 0.3052, 0.711, 0.878], ["O", 0.0726, 0.2832, 0.3581], ["O", 0.8493, 0.1729, 0.1282], ["O", 0.5871, 0.9311, 0.8115], ["Si", 0.8987, 0.872, 0.9702], ["O", 0.3102, 0.8266, 0.1165], ["O", 0.6216, 0.6477, 0.4779], ["O", 0.0493, 0.3197, 0.5799], ["Si", 0.8185, 0.5558, 0.0733], ["O", 0.987, 0.3485, 0.1655], ["O", 0.7246, 0.0164, 0.2308], ["O", 0.396, 0.2924, 0.9717], ["O", 0.9158, 0.0587, 0.2968], ["O", 0.504, 0.6963, 0.1584], ["O", 0.3476, 0.3225, 0.4933], ["Dy", 0.0669, 0.0321, 0.6426], ["O", 0.1951, 0.7734, 0.933], ["Si", 0.9078, 0.5949, 0.6478], ["Dy", 0.1159, 0.741, 0.4966], ["Si", 0.011, 0.6502, 0.0698], ["O", 0.0662, 0.1508, 0.1223], ["O", 0.1655, 0.4834, 0.6498], ["Si", 0.0623, 0.4053, 0.6872], ["O", 0.0981, 0.7485, 0.1289], ["O", 0.0597, 0.8433, 0.6531], ["Si", 0.2208, 0.522, 0.1494], ["O", 0.1704, 0.143, 0.5048], ["Si", 0.7246, 0.5582, 0.4705], ["Si", 0.9479, 0.831, 0.7332], ["O", 0.788, 0.5596, 0.5912], ["O", 0.5809, 0.804, 0.9861], ["O", 0.6713, 0.323, 0.2399], ["O", 0.4872, 0.8187, 0.5326], ["Si", 0.6382, 0.9122, 0.2591], ["O", 0.0186, 0.7029, 0.3489], ["Si", 0.6198, 0.7319, 0.0957], ["O", 0.5573, 0.2399, 0.3991], ["Si", 0.6576, 0.3566, 0.1101], ["O", 0.8925, 0.9635, 0.0747], ["Si", 0.4145, 0.3612, 0.0924], ["Si", 0.2715, 0.5635, 0.6767], ["O", 0.6759, 0.0189, 0.994], ["O", 0.9242, 0.5596, 0.9912], ["O", 0.3886, 0.1092, 0.4538], ["O", 0.5916, 0.1494, 0.8393], ["Si", 0.0515, 0.3909, 0.2778], ["Si", 0.2554, 0.0523, 0.4366], ["O", 0.515, 0.959, 0.241], ["O", 0.9982, 0.6296, 0.5566], ["O", 0.7795, 0.2195, 0.401], ["O", 0.7683, 0.431, 0.0844], ["O", 0.6872, 0.4277, 0.4374], ["Si", 0.6092, 0.7847, 0.4914], ["O", 0.9581, 0.2584, 0.9577], ["O", 0.4897, 0.1076, 0.0383], ["O", 0.1391, 0.9542, 0.047], ["O", 0.6882, 0.8162, 0.1749], ["O", 0.9767, 0.8891, 0.8555], ["O", 0.266, 0.6011, 0.8065], ["O", 0.1708, 0.4494, 0.2535], ["O", 0.1152, 0.555, 0.0704], ["O", 0.297, 0.6256, 0.1963], ["O", 0.2451, 0.0535, 0.3048], ["O", 0.9644, 0.1392, 0.4939], ["Si", 0.6099, 0.1355, 0.9753], ["Si", 0.8462, 0.0451, 0.1766], ["Si", 0.3362, 0.1132, 0.7364], ["O", 0.2836, 0.117, 0.0751], ["O", 0.8951, 0.7056, 0.7325], ["O", 0.3762, 0.6632, 0.9855], ["O", 0.3757, 0.4695, 0.6647], ["O", 0.9926, 0.1407, 0.7581], ["O", 0.0906, 0.3329, 0.7983], ["Si", 0.6529, 0.9008, 0.926], ["Si", 0.8574, 0.107, 0.4107], ["Si", 0.7583, 0.9527, 0.5972], ["Si", 0.0671, 0.2319, 0.4806], ["O", 0.6758, 0.048, 0.6518], ["O", 0.1393, 0.145, 0.9181], ["O", 0.9518, 0.4809, 0.7107], ["O", 0.7973, 0.0072, 0.4789], ["O", 0.9081, 0.6107, 0.1799], ["O", 0.7781, 0.8563, 0.9081], ["O", 0.4998, 0.2698, 0.6083], ["O", 0.2678, 0.6737, 0.5942], ["O", 0.3106, 0.4461, 0.0834], ["O", 0.3539, 0.0978, 0.8685], ["O", 0.7067, 0.6325, 0.064], ["Si", 0.9308, 0.6071, 0.3218], ["Si", 0.3751, 0.7041, 0.1157], ["Dy", 0.4053, 0.0972, 0.2333], ["Si", 0.1838, 0.8261, 0.0593], ["O", 0.2421, 0.0274, 0.696], ["O", 0.6488, 0.8524, 0.3802], ["O", 0.973, 0.4785, 0.3441], ["O", 0.8715, 0.9321, 0.6721], ["O", 0.8051, 0.6095, 0.3727], ["O", 0.3698, 0.7949, 0.7967], ["O", 0.9344, 0.7543, 0.0175], ["Si", 0.5782, 0.0499, 0.7455], ["Si", 0.3761, 0.1605, 0.9828], ["O", 0.702, 0.8309, 0.5841], ["O", 0.4535, 0.054, 0.686], ["Si", 0.1525, 0.0875, 0.0409], ["O", 0.6607, 0.2475, 0.0275], ["Si", 0.3792, 0.3397, 0.629], ["Si", 0.4518, 0.2305, 0.4829], ["O", 0.3132, 0.2454, 0.7061], ["O", 0.4128, 0.2743, 0.1943], ["O", 0.5392, 0.4212, 0.0872], ["O", 0.2277, 0.9306, 0.4944]]}, "structure_after_r2scan": {"lattice_angstrom": [[12.077, -0.037, 0.044], [-0.037, 11.213, -0.247], [0.044, -0.247, 12.336]], "sites_fractional": [["Si", 0.6913, 0.2844, 0.3748], ["Si", 0.9683, 0.2441, 0.0996], ["Si", 0.0256, 0.2292, 0.8625], ["Dy", 0.3494, 0.8644, 0.6387], ["Si", 0.3041, 0.7103, 0.8729], ["O", 0.0724, 0.3053, 0.3728], ["O", 0.8616, 0.1667, 0.1346], ["O", 0.6052, 0.931, 0.8077], ["Si", 0.9039, 0.8582, 0.9644], ["O", 0.3113, 0.8376, 0.1041], ["O", 0.6095, 0.6391, 0.4718], ["O", 0.055, 0.2909, 0.5947], ["Si", 0.8162, 0.5539, 0.0892], ["O", 0.9874, 0.3571, 0.1826], ["O", 0.7275, 0.0099, 0.2293], ["O", 0.41, 0.316, 0.0083], ["O", 0.9195, 0.0349, 0.2932], ["O", 0.5032, 0.6894, 0.1379], ["O", 0.3775, 0.3192, 0.4669], ["Dy", 0.0731, 0.0606, 0.6508], ["O", 0.1929, 0.7624, 0.9353], ["Si", 0.9053, 0.5944, 0.6342], ["Dy", 0.1071, 0.7584, 0.4979], ["Si", 0.0149, 0.6365, 0.0713], ["O", 0.0797, 0.1657, 0.1155], ["O", 0.1594, 0.4801, 0.6471], ["Si", 0.058, 0.401, 0.6885], ["O", 0.0992, 0.746, 0.1305], ["O", 0.0414, 0.8675, 0.6478], ["Si", 0.2149, 0.5214, 0.1672], ["O", 0.1878, 0.1493, 0.493], ["Si", 0.7218, 0.561, 0.4599], ["Si", 0.9357, 0.8444, 0.7303], ["O", 0.7891, 0.5628, 0.5732], ["O", 0.5858, 0.8119, 0.9887], ["O", 0.6763, 0.2765, 0.2462], ["O", 0.4816, 0.8213, 0.5348], ["Si", 0.6393, 0.9039, 0.2588], ["O", 0.0006, 0.7342, 0.3572], ["Si", 0.622, 0.7275, 0.0866], ["O", 0.5854, 0.2066, 0.4155], ["Si", 0.6522, 0.3502, 0.1414], ["O", 0.8928, 0.9444, 0.0763], ["Si", 0.416, 0.3447, 0.1405], ["Si", 0.2633, 0.5687, 0.6681], ["O", 0.6862, 0.0288, 0.9864], ["O", 0.9229, 0.5317, 0.0143], ["O", 0.3995, 0.0877, 0.4766], ["O", 0.6064, 0.1635, 0.8352], ["Si", 0.0395, 0.4116, 0.2943], ["Si", 0.2716, 0.0433, 0.4404], ["O", 0.5201, 0.9432, 0.2232], ["O", 0.0008, 0.6292, 0.553], ["O", 0.8046, 0.2135, 0.402], ["O", 0.759, 0.4374, 0.1352], ["O", 0.695, 0.4215, 0.4226], ["Si", 0.5992, 0.7847, 0.4873], ["O", 0.9568, 0.2711, 0.9719], ["O", 0.4861, 0.0996, 0.0002], ["O", 0.1343, 0.9556, 0.0434], ["O", 0.6895, 0.7949, 0.1822], ["O", 0.9691, 0.896, 0.8526], ["O", 0.2681, 0.5954, 0.7971], ["O", 0.1464, 0.4966, 0.2779], ["O", 0.1202, 0.5374, 0.075], ["O", 0.2989, 0.6336, 0.1809], ["O", 0.263, 0.0298, 0.3132], ["O", 0.9854, 0.1201, 0.4796], ["Si", 0.612, 0.1444, 0.966], ["Si", 0.8495, 0.0322, 0.178], ["Si", 0.3385, 0.1367, 0.727], ["O", 0.2834, 0.1184, 0.0442], ["O", 0.8917, 0.7079, 0.7231], ["O", 0.3755, 0.659, 0.9734], ["O", 0.3722, 0.4875, 0.6326], ["O", 0.9709, 0.1487, 0.7679], ["O", 0.0803, 0.3444, 0.8049], ["Si", 0.6631, 0.9006, 0.9216], ["Si", 0.8725, 0.0898, 0.4087], ["Si", 0.7525, 0.9541, 0.5952], ["Si", 0.0784, 0.2284, 0.4766], ["O", 0.664, 0.0543, 0.6407], ["O", 0.1242, 0.1431, 0.9079], ["O", 0.9435, 0.474, 0.6946], ["O", 0.8077, 0.9985, 0.4836], ["O", 0.9036, 0.6299, 0.1834], ["O", 0.7809, 0.8362, 0.9145], ["O", 0.504, 0.2734, 0.6035], ["O", 0.2525, 0.6884, 0.5995], ["O", 0.2987, 0.411, 0.1559], ["O", 0.3453, 0.178, 0.851], ["O", 0.7112, 0.6273, 0.0455], ["Si", 0.9154, 0.6327, 0.323], ["Si", 0.3775, 0.7047, 0.0992], ["Dy", 0.3812, 0.0383, 0.1881], ["Si", 0.1802, 0.8227, 0.0559], ["O", 0.2444, 0.0394, 0.7006], ["O", 0.635, 0.8571, 0.3803], ["O", 0.9483, 0.4958, 0.3511], ["O", 0.8464, 0.9396, 0.686], ["O", 0.7897, 0.6342, 0.3683], ["O", 0.3622, 0.8066, 0.8009], ["O", 0.961, 0.7367, 0.9923], ["Si", 0.5834, 0.055, 0.7456], ["Si", 0.3803, 0.1825, 0.9726], ["O", 0.6961, 0.826, 0.574], ["O", 0.4539, 0.0576, 0.704], ["Si", 0.151, 0.0943, 0.0247], ["O", 0.6508, 0.2616, 0.0333], ["Si", 0.3866, 0.3494, 0.5995], ["Si", 0.4714, 0.2128, 0.4808], ["O", 0.3081, 0.26, 0.6687], ["O", 0.4213, 0.225, 0.2047], ["O", 0.5337, 0.4187, 0.1542], ["O", 0.2311, 0.9245, 0.5022]]}, "run_times": ["r²SCAN and HSE06 on the channel in our DFT code, 2 runs (3 to 12 atoms): 22 to 28 s each on 16 vCPUs (AMD EPYC, Intel Xeon).", "melt, quench and vibrations of the glass with PET-MAD, 6 runs (115 atoms): 2,038 to 2,723 s each on 4 vCPUs (AMD EPYC).", "r²SCAN relaxation of the glass in our DFT code, 6 runs (115 atoms): 139 to 423 s each on 16 vCPUs (AMD EPYC, Intel Xeon).", "levels of the glass in our DFT code, once with HSE06 and twice with dielectric-dependent PBE0, 6 runs (115 atoms): 228 to 382 s each on 16 vCPUs (AMD EPYC, Intel Xeon).", "melt and quench of the film with PET-MAD, 16 runs (136 atoms): 993 to 2,637 s each on 4 vCPUs (AMD EPYC, Intel Xeon).", "relaxation of the sheet on the film with PET-MAD and D3, 16 runs (172 atoms): 380 to 764 s each on 4 vCPUs (AMD EPYC, Intel Xeon).", "r²SCAN+rVV10 relaxation of the stack in our DFT code, 16 runs (172 atoms): 60 to 128 s each on 16 vCPUs (AMD EPYC, Intel Xeon)."]}